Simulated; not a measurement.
{"formula": "MnScIrO6", "space_group": "P-31c", "property": "plasma frequency and Fermi velocity", "method": {"name": "r²SCAN+U (U = 1.7 eV on Mn)", "program": "The DFT code and BoltzTraP2 26.3.1", "known_error": "In our tests on 28 metals, its plasma frequencies missed the measured ones by 13% in the median and were mostly too high, most of all in the magnets Fe and FeSn, at 1.7 and 2.6 times the measured."}, "notes": ["BoltzTraP2 interpolated the bands from 884 irreducible k-points. The sums over the Fermi surface are at 300 K, without spin–orbit coupling. The plasma frequency is Drude's, unscreened. All electrons are taken to have one mean free path λ, which isn't calculated. Correlations that make electrons heavier are left out.", "These figures depend on the U, and this method can leave a real Mott insulator metallic.", "These are the figures of the magnetic order that is given, and can change much with that order.", "The remaining notes are on the crystal's structure and ground state.", "The magnetic orders were compared without spin–orbit coupling, which is strong on Ir, and can change which is lowest.", "r²SCAN+U can choose the wrong magnetic order, or give one to a crystal that really has none."], "caution": "The crystal's structure or ground state is in some doubt; see the notes after the results.", "values": {"plasma_frequency_eV": 1.75, "rms_fermi_velocity_1e5_m_per_s": 2.29, "resistivity_times_mean_free_path_1e-16_ohm_m2": 42.8, "lowest_plasma_frequency_eV": 1.66, "highest_plasma_frequency_eV": 1.91, "resistivity_times_mean_free_path_along_best_axis_1e-16_ohm_m2": 37.0, "resistivity_times_mean_free_path_along_worst_axis_1e-16_ohm_m2": 46.4, "spin_polarisation_of_current_percent": 100}, "structure": {"cell": {"a": 5.023, "c": 8.584}, "sites": [["Mn", "2b", 0, 0, 0], ["Sc", "2c", "1/3", "2/3", 0.25], ["Ir", "2d", "2/3", "1/3", 0.25], ["O", "12i", 0.0177, 0.3372, 0.6223]], "relaxed_in": "r²SCAN+U (U = 1.7 eV on Mn)", "starting_structure": "a calculated one from the Alexandria database"}, "ground_state": {"method": "r²SCAN+U", "program": "dft", "energy_above_hull_meV_per_atom": 159, "magnetic_order": "ferrimagnetic"}, "notes_on_the_results": {"notes": ["The plasma frequency is 1.66 eV in the ab plane and 1.91 along c, with a root mean square of 1.75.", "The resistivity times λ is 46.4 × 10⁻¹⁶ Ω m² in the ab plane and 37.0 along c, with a harmonic mean of 42.8.", "The mean plasma frequency is 1.75 eV for the majority spin and 0.07 eV for the minority spin, which add in squares. In these sums the two spins have 0.23 and 0.00 states per eV and atom. With one relaxation time, the current's spin polarisation is 100%, in favour of the majority spin.", "The remaining notes are on the crystal's structure and ground state.", "The crystal comes out as a metal with its U, which suits insulators: a U favours moments, and an order of charges or orbitals that would open a gap can be missed."]}, "run_times": {"this_property": ["r²SCAN+U single point with band energies, 8 runs (18 atoms, 768 k-points, spin-polarised): from 23 s (bands at 62 k-points) to 59 s (bands at 320 k-points) on 16 vCPUs (AMD EPYC), summing to 6.5 min.", "BoltzTraP2, band interpolation and Boltzmann transport, 4 runs (18 atoms, 10 bands): from 4 s (62 irreducible k-points) to 8 s (884 irreducible k-points) on 4 vCPUs (AMD EPYC), summing to 22 s.", "Together these used 1.7 vCPU-hours."]}}